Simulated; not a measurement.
{"formula": "RbAgB2Br8", "space_group": "R-3", "property": "effective masses", "method": {"name": "r²SCAN+rVV10 without spin–orbit coupling or phonons, as the bare bands' conductivity masses, averaged over each edge's carriers at 300 K", "program": "The DFT code and BoltzTraP2 26.3.1", "known_error": "In our tests against HSE06 with spin–orbit coupling, r²SCAN's mean masses were 8% off for the electrons of 12 semiconductors and 13% off for the holes of nine, which were mostly too light."}, "notes": ["A carrier's mass is the harmonic mean over directions.", "The distance to the next band is the least at one k-point, among the states within 0.1 eV of the edge.", "Coordinates of k are in the reciprocal axes of the conventional cell.", "The remaining notes are on the crystal's structure and ground state.", "r²SCAN+rVV10 puts Cu's and Ag's filled d levels too high, so such a compound's gap is typically 1 to 2 eV too narrow, and can close."], "values": {"electron_mass_mₑ": 0.53, "electron_masses_by_direction_mₑ": {"in the ab plane": 0.45, "along c": 0.84}, "electron_density_of_states_mass_mₑ": 0.51, "effective_density_of_conduction_states_at_300_K_per_cm3": 9.2e+18, "conduction_bottom_at": "Γ", "distance_to_the_next_conduction_band_eV": 0.99, "hole_mass_mₑ": 2.7, "hole_masses_by_direction_mₑ": {"in the ab plane": 2.0, "along c": 9.3}, "hole_density_of_states_mass_mₑ": 6.4, "effective_density_of_valence_states_at_300_K_per_cm3": 4.1e+20, "valence_top_at": "zone-boundary point k = (0.5, 0, 0.5)", "distance_to_the_next_valence_band_eV": 0.07}, "structure": {"cell": {"a": 6.373, "c": 27.741}, "sites": [["Rb", "3a", 0, 0, 0], ["Ag", "3b", 0, 0, 0.5], ["B", "6c", 0, 0, 0.2518], ["Br", "6c", 0, 0, 0.3244], ["Br", "18f", 0.0181, 0.3103, 0.772]], "relaxed_in": "r²SCAN+rVV10", "starting_structure": "a calculated one from the Alexandria database"}, "ground_state": {"method": "r²SCAN+rVV10", "program": "dft", "energy_above_hull_meV_per_atom": 7, "magnetic_order": "none"}, "run_times": {"this_property": ["r²SCAN+rVV10 single point with band energies, 5 runs (12 atoms, 32 k-points): from 8 s (bands at 35 k-points) to 18 s (bands at 320 k-points) on 16 vCPUs, summing to 59 s.", "BoltzTraP2, band interpolation and Boltzmann transport (12 atoms, 3 bands, 528 irreducible k-points): 5 s on 4 vCPUs (AMD EPYC).", "Together these used 16 vCPU-minutes."]}}